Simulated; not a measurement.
{"formula": "AuPSe4", "space_group": "P-1", "property": "relaxed structure and formation energy", "method": {"name": "r²SCAN+rVV10", "program": "dft", "known_error": "On crystals of molecules or chains in our tests, it missed measured formation enthalpies by 0.07 eV per atom and volumes by 3% on average. Its competing phases and elements may have used any of our builds. Put on one zero, their energies agreed within 0.13 meV per atom in nine of ten, but about one magnetic run in fifty ended in another state."}, "notes": ["The values with spin–orbit coupling rest on a further run, with no atom moved. All the others leave it out.", "The hull is built from a list of measured and predicted phases of these elements, in the same method. Most of those were relaxed by a learned potential and then loosely by DFT, which in a few left the potential's cell as it was.", "In our tests the cohesive energies of 22 transition metals missed by 0.4 eV per atom on average, and a compound carries its elements' errors in proportion.", "A label such as Au1 counts that element's sites, in the structure's order.", "The formation energy is relative to fcc Au, black P (measured enthalpies usually start from red P or else from white P, which lies higher) and trigonal Se."], "caution": "Some of these results are doubtful; see the notes after them.", "values": {"formation_energy_eV_per_atom": -0.07, "energy_above_hull_meV_per_atom": 0, "cohesive_energy_eV_per_atom": 3.1, "band_gap_eV": 1.03, "gap_is_direct": false, "least_direct_gap_eV": 1.28, "density_g_per_cm3": 5.27, "volume_Å3_per_atom": 28.58, "magnetic_order": "none", "formation_energy_with_spin_orbit_eV_per_atom": -0.073, "band_gap_with_spin_orbit_eV": 1.04, "least_direct_gap_with_spin_orbit_eV": 1.29, "dimensions_of_bonding": 1, "is_polar": false, "nearest_neighbours_Å": {"P–Se": 2.2, "Au–Se": 2.48}, "neighbours": {"Au1 and Au2": "4 Se at 2.48 to 2.49 Å [AuSe₄ square, angles 85 to 95°]", "P": "4 Se at 2.20 to 2.23 Å", "Se1, Se2, Se3 and Se4": "1 P at 2.20 to 2.23 Å and 1 Au at 2.48 to 2.49 Å (P–Se–Au 86 to 89°)"}, "lowest_mixture_of_other_formulas": [{"formula": "P2Se7", "space_group": "P-1", "share_of_atoms": 0.562, "formation_energy_eV_per_atom": -0.041, "structure_is_by_analogy": true}, {"formula": "AuSe", "space_group": "C2/m", "share_of_atoms": 0.333, "formation_energy_eV_per_atom": -0.088, "structure_is_from": "the Materials Project"}, {"formula": "P2Se3", "space_group": "P2_1/c", "share_of_atoms": 0.104, "formation_energy_eV_per_atom": -0.069, "structure_is_by_analogy": true}], "energy_above_that_mixture_meV_per_atom": -10}, "structure": {"cell": {"a": 6.006, "b": 7.305, "c": 8.067, "alpha": 82.4, "beta": 96.17, "gamma": 80.42}, "sites": [["Au", "1a", 0, 0, 0], ["Au", "1h", 0.5, 0.5, 0.5], ["P", "2i", 0.1959, 0.7225, 0.739], ["Se", "2i", 0.1219, 0.2545, 0.1452], ["Se", "2i", 0.1552, 0.7496, 0.4615], ["Se", "2i", 0.331, 0.9574, 0.8402], ["Se", "2i", 0.4295, 0.4465, 0.7984]], "relaxed_in": "r²SCAN+rVV10", "before_relaxation": {"source": "a calculated one from the Open Quantum Materials Database", "space_group": "P-1", "cell": {"a": 6.343, "b": 7.715, "c": 8.827, "alpha": 80.29, "beta": 86.62, "gamma": 79.04}, "sites": [["Au", "1a", 0, 0, 0], ["Au", "1h", 0.5, 0.5, 0.5], ["P", "2i", 0.2414, 0.7509, 0.7464], ["Se", "2i", 0.0861, 0.2309, 0.1437], ["Se", "2i", 0.2538, 0.797, 0.4909], ["Se", "2i", 0.3521, 0.9607, 0.8529], ["Se", "2i", 0.4481, 0.48, 0.7861]]}}, "notes_on_the_results": {"notes": ["DFT reaches this structure both by itself and after a learned potential has taken the relaxation's first steps. No distortion of lower symmetry was looked for, except any that an order of spins or orbitals brings, so the crystal may be unstable against one.", "The crystal's relaxation moved far from the starting structure.", "Through its 4 Se, each Au shares edges with 2 P. Through its 4 Se, P shares edges with 2 Au.", "The strongest bonds, judged by their lengths, form chains, and the shortest contact between those is Se–Se at 3.30 Å.", "No moments survive from a start with parallel spins.", "The band gap is indirect, from the zone-boundary point k = (0.5, 0, −0.5) to a point near k = (0.17, 0.13, 0.38). The least direct gap lies at a point near k = (−0.27, 0.02, 0.51). Here k is in the reciprocal axes of the conventional cell.", "At its size, the gap in r²SCAN+rVV10 is typically 20 to 40% too narrow, by our tests, and can be under half the real one."]}, "run_times": {"relaxation_and_ground_state": ["The learned potential PET-MAD, first guess at the structure, which DFT may not use (12 atoms): 10 s on 4 vCPUs (AMD EPYC).", "r²SCAN+rVV10 single point, 2 runs (12 atoms, 24 k-points, spin-polarised): 8 s each on 16 vCPUs (AMD EPYC).", "r²SCAN+rVV10 single point (12 atoms, 24 k-points): 9 s on 4 vCPUs (AMD EPYC).", "r²SCAN+rVV10 relaxation, 5 runs (12 atoms): from 13 s (24 k-points, 7 steps) to 19 s (24 k-points, 10 steps) on 16 vCPUs (AMD EPYC), summing to 77 s.", "r²SCAN+rVV10 single point with band energies, 2 runs (12 atoms, 36 k-points): 10 s (bands at 37 k-points) and 15 s (bands at 114 k-points) on 16 vCPUs (AMD EPYC).", "r²SCAN+rVV10+SOC single point with band energies (12 atoms, 24 k-points, bands at 15 k-points): 15 s on 16 vCPUs (AMD EPYC).", "Together these used 37 vCPU-minutes."]}}